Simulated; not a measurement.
{"formula": "Rh6B3As", "space_group": "P2_1/m", "property": "orbital make-up of the electronic states", "method": {"name": "r²SCAN, with Löwdin's projections of the states", "program": "our DFT code", "known_error": "In our tests on 61 crystals, our DFT code and VASP agreed within 0.05 eV on a centre and 1 point on a share nine times in ten, but another choice of orbitals often changes a share by 10 to 60% of itself, and typically moves a centre by 0.1 eV, or by 0.3 for an early metal's d and 0.7 for a metal's p."}, "notes": ["Our DFT code projects the states on free atoms' orbitals, made orthogonal by Löwdin's method, and our own script averages over energy, so counts and shares are approximate.", "A shell's centre is the mean energy of the middle 80% of its filled states, over all its element's atoms, and its marks are the means around their 10% and 90% points. Its count includes its share of the bonds, so a formally empty shell has one too.", "Energies are from the Fermi level, and states are counted down to −12 eV, or −17 for B 2p, As 4s and As 4p. A shell may have gaps between its marks, so its centre is a mean and needn't be a level. Weight in a distant band can pull a mark far out, and the centre too.", "Densities of states are of both spins, and are converged to about 5%, except beside narrow peaks and in dips. Those at the Fermi level are averaged over about 0.1 eV, so beside a steep edge they take in its tail.", "The rest of the states lies in shells that aren't named, such as most elements' outer s, or in no orbital, as between the atoms. Most metals' empty p shells aren't projected on, so their neighbours' counts and shares take in part of that weight."], "values": {"filled_shells": {"Rh 4d": {"electrons_per_atom": 8.2, "centre_eV": -2.96, "lower_mark_eV": -5.9, "upper_mark_eV": -0.8}, "B 2p": {"electrons_per_atom": 2.3, "centre_eV": -4.5, "lower_mark_eV": -6.3, "upper_mark_eV": -1.9}, "As 4s": {"electrons_per_atom": 1.6, "centre_eV": -12.46, "lower_mark_eV": -13.4, "upper_mark_eV": -7.1}, "As 4p": {"electrons_per_atom": 3.3, "centre_eV": -5.05, "lower_mark_eV": -7.0, "upper_mark_eV": -1.8}}, "states_at_the_fermi_level_per_eV_per_atom": 0.45, "mean_states_per_eV_per_atom_in_ranges_from_the_fermi_level": {"−1.5 to 0 eV": 0.97, "−0.3 to 0 eV": 0.53, "0 to 0.3 eV": 0.45, "0 to 1.5 eV": 0.33}, "shares_at_the_fermi_level_percent": {"Rh 4d": 84, "As 4p": 5, "B 2p": 5, "As 4s": 1, "the rest": 5}, "states_at_the_fermi_level_per_eV_per_atom_of_its_element": {"Rh 4d": 0.63, "B 2p": 0.07, "As 4s": 0.046, "As 4p": 0.24}}, "structure": {"cell": {"a": 8.673, "b": 3.289, "c": 9.072, "beta": 108.83}, "sites": [["Rh", "2e", 0.0538, 0.25, 0.3976], ["Rh", "2e", 0.105, 0.25, 0.9494], ["Rh", "2e", 0.2704, 0.25, 0.7028], ["Rh", "2e", 0.4448, 0.25, 0.1418], ["Rh", "2e", 0.5948, 0.25, 0.4568], ["Rh", "2e", 0.7828, 0.25, 0.7539], ["B", "2e", 0.0661, 0.25, 0.1691], ["B", "2e", 0.5197, 0.25, 0.6789], ["B", "2e", 0.8368, 0.25, 0.4619], ["As", "2e", 0.7009, 0.25, 0.0801]], "relaxed_in": "r²SCAN", "starting_structure": "a calculated one from the Alexandria database"}, "ground_state": {"method": "r²SCAN", "program": "our DFT code", "energy_above_hull_meV_per_atom": 73, "magnetic_order": "none"}, "notes_on_the_results": {"notes": ["Within 1.5 eV of the Fermi level the density of states, per eV and atom and averaged over about 0.1 eV, is highest (1.46) at −1.10 eV. It stays above half of that from −2.53 to −0.48 eV, which reaches beyond those 1.5 eV. Within 1.5 eV of the Fermi level it is lowest (0.26) at +0.85 eV."]}, "run_times": {"this_property": ["Our DFT code, r²SCAN single point with density of states (20 atoms, 220 k-points, 1,280-point k-mesh for the density of states): 2.3 min on 16 vCPUs (Intel Xeon)."]}}